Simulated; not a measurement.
{"formula": "Cs2PtP2", "space_group": "Cmcm", "property": "Bader charges", "method": {"name": "r²SCAN+rVV10, with Bader's analysis of the density", "program": "our DFT code", "known_error": "In our tests on over 100 crystals, our DFT code's and VASP's mean charges of an element differed by 0.01 e in the median, and by about 0.3 e at most, in perchlorates, where our DFT code's match a calculation with all the electrons."}, "notes": ["A Bader charge is not an oxidation state: in a salt it's usually smaller, and in an alloy it also counts how the atoms share the space.", "Our own script averages the atoms' charges, and gives any maximum of the density on a bond between two like atoms of a non-metal or metalloid to those atoms.", "The values leave out spin–orbit coupling."], "caution": "The crystal's structure or ground state is in some doubt; see the notes after the results.", "values": {"mean_charges_e": {"Cs": 0.74, "Pt": -0.44, "P": -0.52}, "mean_basin_volumes_Å3": {"Cs": 37.3, "Pt": 23.7, "P": 28.8}}, "structure": {"cell": {"a": 6.756, "b": 14.771, "c": 6.249}, "sites": [["Cs", "4c", 0, 0.2119, 0.25], ["Cs", "4c", 0, 0.5839, 0.25], ["Pt", "4a", 0, 0, 0], ["P", "8g", 0.1614, 0.9012, 0.25]], "relaxed_in": "r²SCAN+rVV10", "starting_structure": "a calculated one, made by putting other elements into a structure from the Materials Project or the Crystallography Open Database and relaxing it with the learned potential PET-OMat"}, "ground_state": {"method": "r²SCAN+rVV10", "program": "our DFT code", "energy_above_hull_meV_per_atom": 0, "magnetic_order": "none"}, "notes_on_the_results": {"notes": ["The remaining notes are on the crystal's structure and ground state.", "At its size, the gap in r²SCAN+rVV10 is typically 20 to 40% too narrow, by our tests, and can be under half the real one."]}, "run_times": {"this_property": ["Our DFT code, r²SCAN+rVV10 single point with Bader charges (10 atoms, 128 k-points): 36 s on 4 vCPUs (Intel Xeon)."]}}